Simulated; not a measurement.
{"formula": "Ca12Al14O33", "space_group": "I-4", "property": "relaxed structure and ground state", "method": {"name": "LDA", "program": "dft", "in_general": "The crystal is relaxed with density functional theory in a plane-wave PAW code, using LDA, the local density approximation, with spin. DFT starts from a learned potential's guess (PET-MAD or PET-OMat) where that lies near the starting structure, and from the starting structure too where the guess goes far. A few collinear magnetic orders are tried wherever a moment survives, and the relaxation keeps the starting symmetry unless such an order lowers it. All this is at 0 K, for perfectly ordered crystals, without zero-point energy, spin–orbit coupling, a Hubbard U or long-range dispersion forces.", "caveats": ["Its PAW files were made for PBE, and in tests two programs' LDA formation energies typically differed by 0.01 eV per atom, and by 0.02 in oxides.", "The real crystal has an extra oxide ion in a sixth of its cages, at random. This is an ordered model of it."]}, "structure": {"cell": {"a": 11.86, "c": 11.759}, "sites": [["Ca", "4e", 0, 0, 0.3209], ["Ca", "4f", 0, 0.5, 0.513], ["Ca", "8g", 0.1129, 0.2474, 0.1231], ["Ca", "8g", 0.1341, 0.7536, 0.6234], ["Al", "2a", 0, 0, 0], ["Al", "2c", 0, 0.5, 0.25], ["Al", "8g", 0.0166, 0.7692, 0.8573], ["Al", "8g", 0.0177, 0.7311, 0.3928], ["Al", "8g", 0.1258, 0.2501, 0.6259], ["O", "2b", 0, 0, 0.5], ["O", "8g", 0.0347, 0.19, 0.7231], ["O", "8g", 0.0362, 0.3096, 0.5262], ["O", "8g", 0.059, 0.5971, 0.3418], ["O", "8g", 0.062, 0.8934, 0.9211], ["O", "8g", 0.0679, 0.319, 0.9374], ["O", "8g", 0.0705, 0.1926, 0.3067], ["O", "8g", 0.1482, 0.7122, 0.8143], ["O", "8g", 0.1539, 0.7792, 0.4291]], "relaxed_in": "LDA", "starting_structure": "a calculated one from the Alexandria database", "before_relaxation": {"space_group": "I-4", "cell": {"a": 12.117, "c": 12.015}, "sites": [["Ca", "4e", 0, 0, 0.3227], ["Ca", "4f", 0, 0.5, 0.5141], ["Ca", "8g", 0.1116, 0.2468, 0.1232], ["Ca", "8g", 0.1354, 0.7535, 0.6234], ["Al", "2a", 0, 0, 0], ["Al", "2c", 0, 0.5, 0.25], ["Al", "8g", 0.0167, 0.7694, 0.857], ["Al", "8g", 0.0179, 0.7304, 0.3927], ["Al", "8g", 0.1258, 0.2504, 0.6257], ["O", "2b", 0, 0, 0.5], ["O", "8g", 0.0352, 0.1921, 0.7234], ["O", "8g", 0.037, 0.3082, 0.5253], ["O", "8g", 0.0578, 0.5972, 0.3412], ["O", "8g", 0.0599, 0.8933, 0.9209], ["O", "8g", 0.0672, 0.3179, 0.9366], ["O", "8g", 0.0697, 0.1941, 0.3074], ["O", "8g", 0.1475, 0.7116, 0.8161], ["O", "8g", 0.1533, 0.7797, 0.4272]]}}, "values": {"volume_Å3_per_atom": 14.02, "density_g_per_cm3": 2.78, "formation_energy_eV_per_atom": -3.353, "band_gap_eV": 2.0, "least_direct_gap_eV": 2.0, "magnetic_order": "none"}, "notes_on_the_results": {"notes": ["Relaxed Ca₁₂Al₁₄O₃₃: space group I-4, 59 atoms in the primitive cell, 14.02 Å³ per atom, 2.78 g/cm³", "Neighbours: Ca1 has 5 O (1 at 2.11, 2 at 2.35 and 2 at 2.44 Å) [distorted CaO₅ square pyramid; 2 more O at 3.20 Å]. Ca2, Ca3 and Ca4 have 6 O at 2.26 to 2.50 Å [distorted CaO₆ trigonal prism]. Al1, Al2, Al3 and Al5 have 4 O at 1.73 to 1.77 Å [AlO₄ tetrahedron, angles 99 to 117°]. Al4 has 4 O (1 at 1.71, 1 at 1.76 and 2 at 1.77 Å) [AlO₄ tetrahedron, angles 97 to 122°]. O1 has 2 Ca at 2.11 Å (180° apart). O2, O3, O4, O8 and O9 have 2 Al at 1.73 to 1.77 Å (134 to 136° apart) and 2 Ca at 2.30 to 2.50 Å. O5 has 2 Al at 1.73 and 1.74 Å (136° apart) and 1 Ca at 2.26 Å. O6 and O7 have 1 Al at 1.71 to 1.73 Å and 3 Ca at 2.31 to 2.44 Å. The shortest Ca–Al distance is 3.05 Å, Al–Al 3.21 Å and Ca–Ca 3.39 Å.", "Formation energy: −3.353 eV per atom, from fcc Ca (space group Fm-3m), fcc Al (space group Fm-3m) and O₂ molecules.", "Magnetism: no moments survive from a start with parallel spins.", "Band gap (LDA): 2.00 eV, direct, at Γ."]}, "run_times": {"this_calculation": ["The learned potential PET-MAD, first guess at the structure, which DFT may not use (59 atoms): 22 s on 4 vCPUs (AMD EPYC).", "LDA single point, 2 runs (59 atoms): 17 s (16 k-points, spin-polarised) and 18 s (4×4×4 k-mesh) on 16 vCPUs.", "LDA relaxation (59 atoms, 16 k-points, 5 steps): 13 s on 16 vCPUs (Intel Xeon).", "LDA single point with band energies (59 atoms, 16 k-points, bands at 14 k-points): 24 s on 16 vCPUs (Intel Xeon).", "LDA single point with band energies (59 atoms, 16 k-points, bands at 3 k-points): 27 s on 4 vCPUs (AMD EPYC).", "Together these used 22 vCPU-minutes."]}}